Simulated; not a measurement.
{"formula": "CaAgZn3", "space_group": "I4mm", "property": "electric field gradients and quadrupole couplings", "method": {"name": "r²SCAN", "program": "dft", "known_error": "In our tests on 74 crystals, 83 quadrupole couplings of various elements lay typically 10% from the measured ones, and within 25% four times in five, though small ones can be far off."}, "notes": ["The gradients are for atoms at rest. Vzz is the tensor's principal value of largest size. A coupling is the size of eQVzz/h, for the isotope's tabulated quadrupole moment Q (Stone, IAEA, INDC(NDS)-0833, 2021). A site's number counts its element's sites in the structure's order."], "caution": "Some of these results are doubtful; see the notes after them.", "structure": {"cell": {"a": 4.172, "c": 11.164}, "sites": [["Ca", "2a", 0, 0, 0], ["Ag", "2a", 0, 0, 0.3853], ["Zn", "2a", 0, 0, 0.6146], ["Zn", "4b", 0, 0.5, 0.2424]], "relaxed_in": "r²SCAN", "starting_structure": "a calculated one from the Alexandria database"}, "values": {"sites": {"Ca": {"Vzz_1e21_V_per_m2": 1.35, "asymmetry": 0.0, "isotope": "43Ca", "quadrupole_coupling_size_MHz": 1.33, "highest_NQR_line_MHz": 0.285}, "Ag": {"Vzz_1e21_V_per_m2": -4.05, "asymmetry": 0.0}, "Zn1": {"Vzz_1e21_V_per_m2": -1.31, "asymmetry": 0.0, "Vzz_axis": "along c (towards a neighbouring Ag)", "isotope": "67Zn", "quadrupole_coupling_size_MHz": 3.86, "highest_NQR_line_MHz": 1.16}, "Zn2": {"Vzz_1e21_V_per_m2": -1.19, "asymmetry": 0.47, "Vzz_axis": "along c", "isotope": "67Zn", "quadrupole_coupling_size_MHz": 3.51, "highest_NQR_line_MHz": 1.01}}}, "ground_state": {"method": "r²SCAN", "program": "dft", "energy_above_hull_meV_per_atom": 55, "magnetic_order": "none"}, "notes_on_the_results": {"notes": ["At Zn2, a coarser mesh of k-points changes the gradient by 9%.", "At Ca and Ag, a coarser mesh of k-points may change the gradient by up to a quarter, or by 0.04 × 10²¹ V/m² where it is small."]}, "run_times": {"this_property": ["r²SCAN single point with electric field gradients, 2 runs (5 atoms): 42 s (1,944 k-points) and 72 s (4,000 k-points) on 4 vCPUs (Intel Xeon)."]}}